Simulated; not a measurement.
{"formula": "HfTiF6", "space_group": "R-3m", "property": "infrared spectrum", "method": {"name": "r²SCAN+U (U = 1.4 eV on Ti), from the harmonic vibrations at Γ and the Born charges, with those charges from Berry phases, and with the electronic permittivity in HSE06", "program": "dft", "known_error": "In our tests of r²SCAN on 200 measured infrared and Raman lines of 41 crystals, half of the frequencies were within 1.6% and nine in ten within 7%, soft ones worst, but no intensity was compared with a measurement; none of those tests was on a magnet."}, "notes": ["In our tests HSE06's electronic permittivity was 5% below the measured one in MnO, and 7 to 25% below PBEsol+U's in four oxides.", "By symmetry, the optical modes are 2A1g + 3Eg, seen in Raman spectra alone; 3A2u + 4Eu, seen in infrared spectra alone; and A1u + A2g, seen in neither.", "Only a few kinds of bond are examined in naming a mode's motion, so it may also stretch others.", "The magnetic order has less symmetry than the atoms, and the modes are averaged over its domains, so any splitting that it causes is left out.", "The lines are at their harmonic, transverse frequencies. Stability away from Γ wasn't calculated. Intensities are areas, averaged over directions and for a mole of the formula as it's written. A relative one has the largest as 100, and is null where symmetry forbids the line. Brackets give the direction of the field that is absorbed. Only the main shares of the kinetic energy are given.", "The values leave out spin–orbit coupling.", "The remaining notes are on the crystal's structure and ground state.", "In our tests on five chlorides and bromides, the gap in r²SCAN with a U was up to 1.5 eV too narrow. We have tested no fluoride, whose gap may be several eV too narrow.", "r²SCAN+U can choose the wrong magnetic order, or give one to a crystal that really has none.", "With a U, an order of the d orbitals can distort a crystal far more than it really does."], "caution": "Some of these results are doubtful; see the notes after them.", "structure": {"cell": {"a": 5.86, "c": 14.165}, "sites": [["Hf", "3a", 0, 0, 0], ["Ti", "3b", 0, 0, 0.5], ["F", "18h", 0.1611, 0.8389, 0.0815]], "relaxed_in": "r²SCAN+U (U = 1.4 eV on Ti)", "starting_structure": "a calculated one from the Materials Cloud three-dimensional crystals database, as copied in the data set Massive Atomic Diversity"}, "values": {"infrared_active_lines": 7, "strongest_line_cm-1": 503, "its_intensity_km_per_mol": 1450, "total_intensity_km_per_mol": 2612, "highest_polar_longitudinal_frequency_cm-1": 621, "lines": [{"frequency_cm-1": 12, "symmetry": "Eg", "relative_intensity": null, "raman_active": true, "kinetic_energy": "F 100%"}, {"frequency_cm-1": 13, "symmetry": "A2g", "relative_intensity": null, "raman_active": false, "kinetic_energy": "F 100%"}, {"frequency_cm-1": 132, "symmetry": "Eu (⊥ c)", "relative_intensity": 0, "raman_active": false, "kinetic_energy": "F 100%"}, {"frequency_cm-1": 158, "symmetry": "A1u", "relative_intensity": null, "raman_active": false, "kinetic_energy": "F 100%"}, {"frequency_cm-1": 182, "symmetry": "A2u (∥ c)", "relative_intensity": 10, "raman_active": false, "kinetic_energy": "F 77%, Hf 17%"}, {"frequency_cm-1": 196, "symmetry": "Eu (⊥ c)", "relative_intensity": 17, "raman_active": false, "kinetic_energy": "F 77%, Hf 22%"}, {"frequency_cm-1": 231, "symmetry": "Eg", "relative_intensity": null, "raman_active": true, "kinetic_energy": "F 100%"}, {"frequency_cm-1": 235, "symmetry": "A1g", "relative_intensity": null, "raman_active": true, "kinetic_energy": "F 100%"}, {"frequency_cm-1": 268, "symmetry": "A2u (∥ c)", "relative_intensity": 0, "raman_active": false, "kinetic_energy": "Ti 77%, Hf 23%"}, {"frequency_cm-1": 288, "symmetry": "Eu (⊥ c)", "relative_intensity": 3, "raman_active": false, "kinetic_energy": "Ti 81%, Hf 17%"}, {"frequency_cm-1": 500, "symmetry": "A2u (∥ c)", "relative_intensity": 48, "raman_active": false, "kinetic_energy": "F 89%", "motion": "stretches Hf–F and Ti–F"}, {"frequency_cm-1": 503, "symmetry": "Eg", "relative_intensity": null, "raman_active": true, "kinetic_energy": "F 100%", "motion": "stretches Hf–F and Ti–F"}, {"frequency_cm-1": 503, "symmetry": "Eu (⊥ c)", "relative_intensity": 100, "raman_active": false, "kinetic_energy": "F 88%", "motion": "stretches Hf–F and Ti–F"}, {"frequency_cm-1": 638, "symmetry": "A1g", "relative_intensity": null, "raman_active": true, "kinetic_energy": "F 100%", "motion": "stretches Hf–F and Ti–F"}]}, "ground_state": {"method": "r²SCAN+U", "program": "dft", "energy_above_hull_meV_per_atom": 33, "magnetic_order": "antiferromagnetic"}, "notes_on_the_results": {"notes": ["The Born charges, as means over directions and each element's atoms, are 4.75 for Hf, 2.28 for Ti and −1.17 for F. A line's dipole needn't follow from the mean Born charges, since their principal values run from −2.36 to −0.55 for F. A flat surface's strongest phonon polariton, at which the permittivity is −1, lies at 583 cm⁻¹.", "The lowest vibration at Γ, at 12 cm⁻¹, is too near zero to tell whether the crystal would distort.", "The remaining notes are on the crystal's structure and ground state.", "The crystal's structure is within 0.1 Å of space group Fm-3m.", "The crystal's relaxation began in space group Fm-3m with 8 atoms in the primitive cell, and didn't keep that symmetry."]}, "run_times": {"this_property": ["r²SCAN+U finite-difference Γ-point phonons with their ground state (16 atoms, 64 k-points, spin-polarised): 18 min on 16 vCPUs (AMD EPYC).", "r²SCAN+U single point with Berry-phase polarisation, 15 runs (16 atoms, 5×5×5 k-mesh, spin-polarised): 72 s to 3.5 min each on 16 vCPUs, summing to 34 min.", "HSE06 single point (16 atoms, 18 k-points, spin-polarised): 2.1 min on 16 vCPUs (AMD EPYC).", "HSE06 DFPT permittivity and Born charges with their ground state (16 atoms, 18 k-points, spin-polarised): 6.4 min on 32 vCPUs (AMD EPYC).", "Together these used 18 vCPU-hours."]}}